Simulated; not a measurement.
{"fragment": "Pt(acac)", "formula": "PtC5H7O2", "abbreviations": {"acac": "acetylacetonate, C5H7O2"}, "face": "PtSi(011)", "about": "Part of a network of reactions for the thermal atomic layer deposition of PtSi on itself. The slab was cut from the crystal at rev-vdW-DF2's lattice (a = 5.657, b = 3.626, c = 5.967 Å), and is 8.2 Å thick, with its lowest 50% of atoms held and Si outermost. In rev-vdW-DF2 it had the lowest surface energy of 37 endings of 9 low-index faces that aren't polar, each in its smallest cell, at chemical potentials midway between those of the film's equilibria with its two neighbouring solids. In rev-vdW-DF2's tests of this slab with Cl, CO and an adatom, a finer k-mesh than the energies' moved an energy of adsorption by up to 0.02 eV (1.4%), and more held layers by 0.11 eV (9.7%), where the percentages are of those energies' mean size.", "method": "Plane-wave PAW DFT. rev-vdW-DF2 made the structures and vibrations, from starts that learned potentials proposed, and r²SCAN+rVV10, optB88-vdW and RPBE are single points on those structures. optB88-vdW is close kin to rev-vdW-DF2, so their agreement shows little, and RPBE has no dispersion, so it binds large fragments too weakly. A star marks what is adsorbed. Each fragment is alone in its cell on a clean face, where a film that grows is crowded and rough. Energies are electronic, with no zero-point energy unless they say so. The slab is Pt48Si48, with its lowest 48 atoms held, in a cell of 1.58 nm² by 27.5 Å, with a dipole correction. Its k-mesh is 2×2 shifted for structures and 2×2 shifted for energies, which are extrapolated from a Gaussian smearing of 0.2 eV. Each energy had a search for lower electronic states. rev-vdW-DF2's also tested for a magnet, and the other methods have spin only where it found one. Free molecules and solids were relaxed in rev-vdW-DF2 too, in cells and meshes of their own, and each method has one cutoff for them and the slab. Atoms count as bonded within 1.22 times the sum of their covalent radii plus 0.1 Å, and hollows of different stacking aren't told apart. Wavenumbers are with the slab held still, so by the reduced mass the stretch of a bond to one of its atoms is too low, by up to about half where that atom is much the lighter.", "search": "The learned potential PET-MAD relaxed 112 starts, which were made by docking it at random sites. It then tried 96 changes to the lowest. Another learned potential relaxed 144 more starts. DFT relaxed 6 of the proposed structures. Its state came from none of those searches' starts, but from a second search or a saddle's descent.", "known_errors": ["Against 9 binding energies of H, O and small molecules on Ru, Rh and Ir, derived from measurements, the mean absolute error was 0.33 eV (29% of the mean size) in rev-vdW-DF2, 0.49 (43%) in r²SCAN+rVV10, 0.33 (29%) in optB88-vdW and 0.29 (25%) in RPBE. In rev-vdW-DF2, all of them were too strong. RPBE's error is mostly that of NH₃ and two alkanes, which it binds too weakly or not at all. In rev-vdW-DF2, 7 differences between them of over 0.2 eV (0.61 on average) were 25% off, and 100% had the right sign. So rev-vdW-DF2 missed our pass mark (0.2 eV and 25%, with differences under 50% off and 85% right in sign). Trends between faces are barely tested. No measured case had a halogen, a precursor or a large ligand, or was on Mo or a compound.", "In all 26 whole reactions that were checked against tabulated enthalpies (of metal halides, carbonyls and RuO₄), all four methods put the way from the gaseous precursor to the film too far uphill, by a mean 1.6 to 1.9 eV a molecule (47% to 57% of the mean size). Their spread doesn't show this error, and how it's shared among the steps is unknown.", "A random 75 early fragments were searched again, about three times as hard and from another seed. In rev-vdW-DF2 that found a state over 0.1 eV lower (3% of a mean formation energy) in 6 of them, by at most 0.8 eV. The larger ones among them had had about 50 to 65 starts on PET-MAD, where later ones have 112."], "first_starts_that_became_something_else_on_PET-MAD": {"Pt* + acac*": 10}, "formation_energy_eV": {"reaction": "Pt(solid) + 5 CH4(g) + 2 H2O(g) → Pt(acac)* + 8.5 H2(g)", "rev-vdW-DF2": 3.45, "r²SCAN+rVV10": 3.74, "optB88-vdW": 3.27, "RPBE": 5.4, "range": "2.13 eV, 54% of their mean size (0.47 eV without RPBE)", "signs": "agree"}, "in_rev-vdW-DF2": {"bonded": "Pt to 2 Pt and 1 Si; O to 1 Si (×2)", "bonds_to_the_slab_Å": {"Pt1–Si(s)": [2.31], "Pt1–Pt(s)": [2.73, 2.85], "O7–Si(s)": [1.69], "O15–Si(s)": [1.7]}, "own_bonds_Å": {"Pt1–C6": 2.12, "C2–C6": 1.51, "C6–O7": 1.41, "Pt1–C8": 2.25, "C6–C8": 1.48, "C8–C10": 1.39, "C10–C11": 1.49, "C10–O15": 1.37}, "bader_charge_e": -1.8, "bader_charges_e": {"Pt1": -0.39, "C2": 0.06, "C6": 0.47, "O7": -1.32, "C8": -0.07, "C10": 0.53, "C11": 0.04, "O15": -1.34}, "work_function_eV": {"clean": 5.07, "with_it": 4.45}, "d_band_centre_of_the_bonded_atoms_when_clean_eV": -3.4, "largest_move_of_a_slab_atom_Å": 0.31, "poses_and_their_eV_above_it_on_the_structures_mesh": [["Pt to 2 Pt and 1 Si; O to 1 Si (×2)", 0.0], ["Pt to 2 Pt and 1 Si; O to 1 Si (×2)", 0.13], ["Pt to 2 Pt and 2 Si; O to 1 Si", 0.61], ["Pt to 4 Pt and 2 Si; O to 1 Si", 0.72], ["Pt to 2 Pt and 2 Si; O to 1 Si", 0.79], ["Pt to 2 Pt and 2 Si; O to 1 Si", 0.89]], "structure_Å": "Pt1 0.00 0.00 0.99; C2 -0.67 1.60 3.58; H3 -0.33 0.70 4.10; H4 -0.41 2.48 4.18; H5 -1.76 1.55 3.49; C6 -0.06 1.74 2.21; O7 -0.60 2.89 1.60; C8 1.37 1.54 1.89; H9 1.75 2.24 1.14; C10 2.28 0.55 2.26; C11 2.22 -0.43 3.38; H12 2.97 -0.14 4.15; H13 2.51 -1.43 3.01; H14 1.24 -0.49 3.85; O15 3.50 0.55 1.64; Pt(s) -0.19 1.25 -1.43; Pt(s) 1.93 -0.92 -0.91; Si(s) -2.12 -0.02 0.05; Si(s) -0.86 3.19 -0.04; Si(s) 3.84 0.36 -0.02"}, "run_times": ["a search for a fragment's poses with the learned potential PET-MAD (111 atoms): 2,275 s on 16 vCPUs (Intel Xeon).", "relaxations with a learned potential, and not DFT (111 atoms): 14 s on one shared H100.", "rev-vdW-DF2 relaxation of a slab, 7 runs (96 to 111 atoms): 43 to 1,977 s each on 16 vCPUs (AMD EPYC, Intel Xeon).", "rev-vdW-DF2 single point on a slab, with a search for lower electronic states, 3 runs (96 to 111 atoms): 36 to 480 s each on 16 vCPUs (AMD EPYC, Intel Xeon).", "r²SCAN+rVV10 single point on a slab, with a search for lower electronic states, 2 runs (96 to 111 atoms): 139 to 189 s each on 16 vCPUs (AMD EPYC).", "optB88-vdW single point on a slab, with a search for lower electronic states, 2 runs (96 to 111 atoms): 39 to 60 s each on 16 vCPUs (AMD EPYC).", "RPBE single point on a slab, with a search for lower electronic states, 2 runs (96 to 111 atoms): 25 to 41 s each on 16 vCPUs (AMD EPYC).", "rev-vdW-DF2 force constants of an adsorbate by finite differences in the DFT code, 3 runs (111 atoms): 730 to 2,045 s each on 16 vCPUs (AMD EPYC, Intel Xeon)."]}